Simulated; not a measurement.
{"formula": "BaAsH", "space_group": "P2_1/m", "property": "electric field gradients and quadrupole couplings", "method": {"name": "r²SCAN+rVV10", "program": "dft", "known_error": "In our tests on 74 crystals, 83 quadrupole couplings of various elements lay typically 10% from the measured ones, and within 25% four times in five, though small ones can be far off."}, "notes": ["The gradients are for atoms at rest. Vzz is the tensor's principal value of largest size. A coupling is the size of eQVzz/h, for the isotope's tabulated quadrupole moment Q (Stone, IAEA, INDC(NDS)-0833, 2021).", "Our tests had no ²H."], "caution": "The crystal's structure or ground state is in some doubt; see the notes after the results.", "structure": {"cell": {"a": 4.606, "b": 5.006, "c": 6.798, "beta": 97.1}, "sites": [["Ba", "2e", 0.2441, 0.25, 0.2532], ["As", "2e", 0.2596, 0.25, 0.7573], ["H", "2e", 0.9719, 0.25, 0.6142]], "relaxed_in": "r²SCAN+rVV10", "starting_structure": "a calculated one from the Alexandria database"}, "values": {"sites": {"Ba": {"Vzz_1e21_V_per_m2": -0.75, "asymmetry": 0.29, "isotope": "137Ba", "quadrupole_coupling_size_MHz": 4.29, "highest_NQR_line_MHz": 2.18}, "As": {"Vzz_1e21_V_per_m2": 27.9, "asymmetry": 0.0, "Vzz_axis": "towards a neighbouring H", "isotope": "75As", "quadrupole_coupling_size_MHz": 210, "highest_NQR_line_MHz": 105}, "H": {"Vzz_1e21_V_per_m2": 1.29, "asymmetry": 0.01, "isotope": "2H", "quadrupole_coupling_size_MHz": 0.089, "highest_NQR_line_MHz": 0.067}}}, "ground_state": {"method": "r²SCAN+rVV10", "program": "dft", "energy_above_hull_meV_per_atom": 0, "magnetic_order": "none"}, "notes_on_the_results": {"notes": ["By Löwdin's projections, As's p orbital along the axis of Vzz holds 0.94 electrons, and the two across it 1.49 each on average. These counts move charge from anions to cations, so they compare only between sites with like neighbours, and to about 0.03 electron. In our tests such counts followed large changes of a gradient, but not always those of about 10%.", "The remaining notes are on the crystal's structure and ground state.", "At its size, the gap in r²SCAN+rVV10 is typically 20 to 40% too narrow, by our tests, and can be under half the real one."]}, "run_times": {"this_property": ["r²SCAN+rVV10 single point with electric field gradients (6 atoms, 240 k-points): 20 s on 4 vCPUs (Intel Xeon).", "r²SCAN+rVV10 single point (6 atoms, 240 k-points): 38 s on 4 vCPUs (Intel Xeon).", "Together these used 3.9 vCPU-minutes."]}}